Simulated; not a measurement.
{"material": "amorphous SiO₂/largely crystalline HfO₂ with an oxide layer of 75% Sm and 25% Ta", "family": "dipole layers between amorphous silica and largely crystalline hafnia", "design": {"dopant": "Sm", "codopant": "Ta", "share": 25}, "added_cations_1e14_per_cm2": {"Sm": 5.44, "Ta": 1.81}, "method": "Learned potentials made this structure. NEP89 quenched the two films, and PET-MAD relaxed them, and then, with every mass set to 25 u, melted the middle of the stack at 5000 K, held it at 3200 K for 4.5 ps, cooled it to 1400 K in 9 ps and then to 100 K, and relaxed it. r²SCAN in our DFT code at 500 eV (PAW, Γ point, dipole correction) then relaxed it for up to 12 steps, towards 0.12 eV/Å. Atoms tagged 0 stayed where the potentials put them, and those tagged 2 moved as one body. The undoped stacks' and crystalline oxides' values were calculated beforehand in our DFT code, with the same PAW files. A threshold shift is the vacuum step of a blank, which is the same stack with a layer of HfO₂, less this stack's. The learned potential is poor for open 4f shells, so it melted Y in place of Sm, and only the DFT relaxation tells the two apart. There Sm is trivalent, with its 4f electrons held in the core, so their levels are left out of the gap.", "check_against_measurements": "This method missed its check: for six elements, differences between mean shifts were 0.32 V off, where 0.25 was allowed and predicting no change gives 0.44. That supports a large change's direction, and not its size. The other quantities are unchecked. No measured shift was compared for Sm.", "limits": "There is no silicon channel, gate metal or fixed charge, and the layer was put at the interface by hand. The potentials have no explicit long-range electrostatics. PET-MAD's energies favour large dipoles more than r²SCAN's do, so it probably exaggerates differences between layers. The slab's free faces can set its gap. The melt's height is fixed by an assumed volume for each oxide, which the added thickness mostly repeats.", "note": "This is one small glass. Its step scatters from glass to glass by 0.6 to 1.2 V, depending on the layer, so only the mean of many is a prediction. A state's shares are as our DFT code divides it among the atoms, and another division would give other shares.", "caution": "Some of these results are doubtful; see the notes after them.", "zero_of_the_shifts": "The blank only adds HfO₂ to HfO₂, which should shift nothing, yet its vacuum step lies 0.26 ± 0.05 V from that of the stack with no layer, for an unknown cause. So the zero of these shifts is unsure by about that much, and those from the blank were mostly more negative than the measured ones.", "threshold_shift_of_all_cells_V": {"mean": -0.351, "standard_error": 0.07, "cells": 128, "mean_from_the_stack_with_no_layer": -0.087}, "r2SCAN": {"vacuum_step_hafnia_less_silica_eV": -0.828, "slab_gap_eV": 4.074, "highest_filled_state_shares": {"O": 0.95, "Si": 0.0, "Hf": 0.05, "Ta": 0.0, "Sm": 0.0}, "lowest_empty_state_shares": {"O": 0.36, "Si": 0.01, "Hf": 0.1, "Ta": 0.49, "Sm": 0.04}, "threshold_shift_V": -0.721, "largest_force_left_eV_per_angstrom": 0.189, "dopants": {"Sm": {"effective_coordination_number": 5.66, "oxygen_bond_angstrom": 2.357, "share_of_its_oxygens_on_Si": 0.43, "share_of_its_oxygens_on_Hf": 0.57}, "Ta": {"effective_coordination_number": 4.88, "oxygen_bond_angstrom": 1.937, "share_of_its_oxygens_on_Si": 0.3, "share_of_its_oxygens_on_Hf": 0.7}}, "Si_O_Si_bridges": 40, "oxygens_on_one_Si": 17, "O_O_bonds": 0}, "structure_from_the_learned_potentials": {"cell_angstrom": [10.5, 10.5, 30.0], "elements": "O O Si O O O O O O O Si O O O Si Si O O Si Si O O Si Si O O Si O Si Si O Si Si Si Si Si O Si Si O Si O Si O O O O O Si O O O O O O Si O O O O O O O Si O O Si O O O O O Hf O O Hf O O O O O Hf Hf Hf O Hf O O O O Hf O O O Hf O O Hf Hf O O O O O O O Hf O O O Hf Hf Hf O O O O O O O O Hf O O O Hf Hf Hf O Hf O Hf O O Hf O O O O Hf Hf Hf O O O O O Ta O Ta Sm Sm Sm O O Sm Sm O O O Sm O O O O O", "tags": "0101110100101101000010010111110001110000000001010000111101111101111110002112122122111122222122111122112112122111211221212211211212222112112212211111111111111111111111", "positions_angstrom": [[8.918, 8.432, 8.672], [10.466, 1.458, 11.562], [9.775, 1.052, 7.439], [7.05, 9.252, 10.245], [9.555, 9.449, 10.888], [5.543, 0.672, 11.371], [4.837, 8.443, 8.27], [6.816, 1.512, 16.552], [6.283, 1.078, 8.886], [0.777, 1.049, 6.851], [9.104, 7.64, 14.058], [5.702, 6.305, 5.842], [10.007, 3.734, 14.102], [4.876, 6.644, 10.285], [7.134, 6.383, 6.714], [1.644, 1.515, 11.424], [3.78, 4.45, 5.587], [2.109, 9.531, 5.726], [1.842, 8.138, 6.568], [5.511, 2.351, 8.241], [10.055, 8.981, 14.204], [2.535, 3.349, 7.541], [4.111, 5.93, 6.238], [8.277, 5.132, 10.566], [6.579, 3.515, 8.018], [5.126, 3.099, 17.286], [9.549, 0.562, 10.56], [4.0, 4.842, 12.046], [6.622, 2.668, 17.888], [8.468, 8.393, 10.193], [4.159, 5.885, 7.862], [8.142, 3.76, 7.74], [2.794, 3.078, 9.11], [10.268, 10.066, 15.401], [2.486, 4.296, 11.648], [10.284, 4.92, 13.041], [8.94, 2.442, 7.139], [2.239, 0.499, 6.425], [9.228, 8.556, 7.082], [8.087, 7.658, 6.312], [5.133, 6.892, 8.705], [8.111, 5.044, 6.715], [3.501, 2.99, 6.276], [4.367, 2.756, 9.309], [4.866, 2.257, 6.766], [8.037, 1.105, 10.912], [2.849, 6.98, 5.919], [6.705, 4.952, 11.103], [3.508, 9.333, 8.6], [3.264, 0.193, 7.706], [6.653, 6.576, 8.256], [2.259, 8.384, 8.137], [8.489, 6.776, 10.506], [5.385, 6.677, 12.905], [2.251, 2.805, 12.196], [6.68, 0.354, 10.3], [0.204, 7.961, 6.624], [2.378, 4.371, 10.032], [6.963, 0.302, 13.678], [3.971, 3.804, 15.32], [8.312, 7.295, 15.482], [6.828, 3.065, 14.465], [8.663, 4.085, 9.251], [5.493, 0.461, 12.989], [3.447, 9.437, 10.182], [9.276, 4.596, 11.754], [5.356, 5.775, 11.572], [1.99, 1.83, 9.839], [1.364, 5.146, 12.47], [9.102, 10.183, 6.83], [2.8, 1.732, 5.494], [9.939, 0.973, 9.059], [10.466, 8.117, 24.08], [4.072, 5.863, 18.173], [1.08, 2.385, 20.157], [6.965, 2.869, 24.082], [9.694, 1.28, 18.13], [1.718, 4.162, 24.454], [3.465, 1.394, 22.692], [2.521, 7.446, 19.972], [10.464, 9.368, 22.496], [3.465, 2.868, 24.08], [2.671, 0.475, 17.023], [7.795, 5.02, 19.18], [4.769, 9.524, 13.269], [7.712, 10.409, 17.613], [8.716, 1.723, 24.506], [3.465, 6.644, 22.694], [6.966, 6.644, 22.694], [8.714, 9.412, 24.454], [8.716, 5.531, 22.981], [3.229, 8.623, 17.306], [10.466, 6.646, 22.69], [1.714, 1.721, 24.504], [8.901, 7.506, 17.436], [9.843, 1.117, 15.096], [5.001, 8.61, 19.438], [0.303, 4.205, 19.947], [3.466, 8.118, 24.081], [5.215, 1.722, 24.506], [2.02, 0.242, 20.904], [9.439, 5.803, 18.318], [10.465, 1.395, 22.693], [1.293, 9.967, 18.661], [6.905, 6.703, 18.332], [5.216, 6.972, 24.506], [3.532, 5.738, 20.113], [6.964, 9.367, 22.497], [10.464, 4.119, 22.5], [3.586, 0.747, 18.862], [5.187, 7.611, 17.606], [0.072, 0.68, 19.806], [6.967, 8.116, 24.081], [1.659, 5.253, 20.888], [10.042, 6.394, 13.644], [5.211, 4.162, 24.454], [8.712, 4.164, 24.456], [3.39, 3.688, 19.404], [6.966, 1.394, 22.694], [8.343, 6.059, 20.792], [8.718, 6.971, 24.506], [5.215, 0.281, 22.981], [8.725, 0.716, 20.854], [1.033, 4.222, 18.071], [3.465, 4.118, 22.496], [3.375, 1.95, 20.424], [7.234, 2.201, 20.711], [1.714, 0.282, 22.979], [5.324, 6.015, 20.888], [5.215, 5.532, 22.982], [5.215, 9.412, 24.454], [8.714, 0.283, 22.981], [6.965, 4.117, 22.498], [2.502, 7.673, 14.225], [2.958, 9.268, 19.713], [1.713, 9.412, 24.452], [5.049, 7.029, 15.663], [8.276, 8.887, 18.906], [3.466, 9.366, 22.497], [10.466, 2.868, 24.082], [3.073, 4.098, 17.33], [1.714, 5.532, 22.982], [1.714, 6.971, 24.506], [5.242, 1.464, 20.996], [8.885, 3.478, 20.185], [2.072, 0.203, 12.187], [0.327, 7.508, 16.708], [2.021, 7.698, 16.073], [9.239, 9.581, 16.576], [5.291, 2.34, 15.328], [10.152, 2.901, 16.731], [3.879, 5.769, 14.366], [8.464, 2.03, 13.568], [1.974, 2.304, 16.792], [7.924, 7.963, 13.044], [3.03, 8.91, 12.186], [6.876, 7.779, 20.576], [1.356, 9.884, 15.798], [4.688, 1.708, 13.59], [6.956, 1.315, 18.908], [6.331, 8.387, 14.433], [7.968, 3.591, 17.511], [2.459, 5.844, 16.178], [6.454, 9.072, 16.785], [6.356, 3.565, 19.412], [4.27, 0.77, 15.978]]}, "structure_after_r2SCAN": {"cell_angstrom": [10.5, 10.5, 30.0], "elements": "O O Si O O O O O O O Si O O O Si Si O O Si Si O O Si Si O O Si O Si Si O Si Si Si Si Si O Si Si O Si O Si O O O O O Si O O O O O O Si O O O O O O O Si O O Si O O O O O Hf O O Hf O O O O O Hf Hf Hf O Hf O O O O Hf O O O Hf O O Hf Hf O O O O O O O Hf O O O Hf Hf Hf O O O O O O O O Hf O O O Hf Hf Hf O Hf O Hf O O Hf O O O O Hf Hf Hf O O O O O Ta O Ta Sm Sm Sm O O Sm Sm O O O Sm O O O O O", "tags": "0101110100101101000010010111110001110000000001010000111101111101111110002112122122111122222122111122112112122111211221212211211212222112112212211111111111111111111111", "positions_angstrom": [[8.918, 8.432, 8.672], [10.446, 1.572, 11.524], [9.775, 1.052, 7.439], [7.105, 9.285, 10.21], [9.718, 9.493, 10.792], [5.524, 0.745, 11.266], [4.837, 8.443, 8.27], [7.082, 1.641, 16.254], [6.283, 1.078, 8.886], [0.777, 1.049, 6.851], [9.372, 7.992, 13.495], [5.702, 6.305, 5.842], [10.212, 4.138, 14.098], [4.936, 6.635, 10.274], [7.134, 6.383, 6.714], [1.62, 1.639, 11.432], [3.78, 4.45, 5.587], [2.109, 9.531, 5.726], [1.842, 8.138, 6.568], [5.511, 2.351, 8.241], [10.391, 9.269, 13.712], [2.535, 3.349, 7.541], [4.111, 5.93, 6.238], [8.386, 5.136, 10.524], [6.579, 3.515, 8.018], [5.404, 3.191, 17.075], [9.578, 0.586, 10.548], [4.167, 4.836, 11.966], [6.91, 2.787, 17.622], [8.531, 8.406, 10.277], [4.159, 5.885, 7.862], [8.142, 3.76, 7.74], [2.794, 3.078, 9.11], [10.593, 10.316, 14.974], [2.63, 4.37, 11.584], [10.478, 5.148, 12.877], [8.94, 2.442, 7.139], [2.239, 0.499, 6.425], [9.228, 8.556, 7.082], [8.087, 7.658, 6.312], [5.133, 6.892, 8.705], [8.111, 5.044, 6.715], [3.501, 2.99, 6.276], [4.367, 2.756, 9.309], [4.866, 2.257, 6.766], [8.061, 1.106, 10.917], [2.849, 6.98, 5.919], [6.83, 4.905, 11.051], [3.508, 9.333, 8.6], [3.264, 0.193, 7.706], [6.653, 6.576, 8.256], [2.259, 8.384, 8.137], [8.599, 6.742, 10.422], [5.681, 6.692, 12.788], [2.241, 2.933, 12.171], [6.704, 0.358, 10.278], [0.204, 7.961, 6.624], [2.451, 4.42, 9.982], [6.873, 0.518, 13.588], [4.136, 3.909, 15.228], [8.59, 7.585, 14.877], [6.885, 3.331, 14.191], [8.663, 4.085, 9.251], [5.392, 0.62, 12.874], [3.428, 9.507, 10.162], [9.432, 4.585, 11.691], [5.517, 5.76, 11.503], [1.964, 1.876, 9.842], [1.582, 5.32, 12.376], [9.102, 10.183, 6.83], [2.8, 1.732, 5.494], [9.939, 0.973, 9.059], [10.964, 8.339, 23.781], [4.504, 6.027, 17.949], [1.509, 2.52, 19.879], [7.464, 3.092, 23.783], [10.003, 1.398, 17.805], [2.217, 4.385, 24.155], [3.964, 1.616, 22.393], [2.982, 7.624, 19.707], [10.962, 9.591, 22.197], [3.964, 3.09, 23.781], [2.905, 0.672, 16.778], [8.206, 5.178, 18.774], [4.701, 9.668, 13.148], [8.177, 10.64, 17.304], [9.214, 1.946, 24.207], [3.964, 6.867, 22.395], [7.465, 6.866, 22.395], [9.212, 9.635, 24.155], [9.214, 5.754, 22.682], [3.549, 8.812, 17.149], [10.965, 6.869, 22.391], [2.213, 1.944, 24.205], [9.002, 7.725, 16.908], [10.158, 1.359, 14.703], [5.419, 8.86, 19.15], [0.727, 4.32, 19.889], [3.964, 8.34, 23.782], [5.714, 1.944, 24.207], [2.483, 0.414, 20.607], [9.513, 5.856, 17.427], [10.964, 1.618, 22.394], [1.675, 10.161, 18.353], [7.236, 6.895, 18.085], [5.715, 7.194, 24.207], [4.001, 5.918, 19.885], [7.463, 9.59, 22.198], [10.963, 4.341, 22.201], [3.983, 0.93, 18.547], [5.517, 7.797, 17.373], [0.458, 0.853, 19.458], [7.465, 8.339, 23.782], [2.144, 5.451, 20.644], [10.258, 6.728, 13.065], [5.71, 4.385, 24.156], [9.211, 4.386, 24.157], [3.794, 3.863, 19.202], [7.464, 1.617, 22.395], [8.945, 6.177, 20.377], [9.216, 7.194, 24.207], [5.714, 0.504, 22.682], [9.16, 0.884, 20.554], [1.345, 4.487, 17.998], [3.964, 4.34, 22.197], [3.821, 2.079, 20.131], [7.664, 2.371, 20.399], [2.213, 0.505, 22.68], [5.815, 6.21, 20.604], [5.714, 5.755, 22.683], [5.713, 9.634, 24.155], [9.213, 0.505, 22.682], [7.464, 4.339, 22.199], [2.599, 7.725, 14.176], [3.398, 9.44, 19.404], [2.212, 9.635, 24.153], [5.237, 7.271, 15.445], [8.744, 9.091, 18.523], [3.964, 9.589, 22.198], [10.964, 3.09, 23.783], [3.355, 4.255, 17.2], [2.213, 5.755, 22.683], [2.213, 7.194, 24.207], [5.706, 1.587, 20.69], [9.303, 3.61, 19.798], [2.042, 0.377, 12.257], [0.518, 7.765, 16.516], [2.246, 7.864, 16.015], [9.497, 9.79, 16.054], [5.487, 2.447, 15.126], [10.407, 3.398, 16.478], [4.04, 5.867, 14.232], [8.579, 2.26, 13.319], [2.252, 2.512, 16.663], [8.202, 8.329, 12.44], [2.835, 8.962, 12.175], [7.388, 8.025, 20.247], [1.637, 10.076, 15.49], [4.664, 1.94, 13.409], [7.324, 1.466, 18.62], [6.532, 8.588, 14.114], [8.213, 3.694, 17.17], [2.668, 6.011, 16.158], [6.977, 9.079, 16.517], [6.751, 3.74, 19.126], [4.529, 0.834, 15.738]]}, "notes_on_the_results": {"known_limit": "Where our DFT code holds a lanthanide's 4f shell in the core, it uses pslibrary's PAW files with an added f projector. That projector was set by agreement with VASP, so a repeat in VASP isn't wholly independent. "}, "run_times": ["melt and quench of 2 cells with the learned potential PET-MAD, 64 runs (166 atoms): 3,091 to 5,809 s each on 4 vCPUs (AMD EPYC, Intel Xeon).", "r²SCAN relaxation in our DFT code, 128 runs (166 atoms): 147 to 1,119 s each on 16 vCPUs (AMD EPYC, Intel Xeon).", "HSE06 single point in our DFT code, 4 runs (166 atoms): 480 to 665 s each on 16 vCPUs (AMD EPYC)."]}